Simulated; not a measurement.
{"formula": "Sc3HfNi4", "space_group": "I4/mmm", "property": "electric field gradients and quadrupole couplings", "method": {"name": "r²SCAN", "program": "our DFT code", "known_error": "In our tests on 74 crystals, 83 quadrupole couplings of various elements lay typically 10% from the measured ones, and within 25% four times in five, though small ones can be far off."}, "notes": ["The gradients are for atoms at rest. Vzz is the tensor's principal value of largest size. A coupling is the size of eQVzz/h, for the isotope's tabulated quadrupole moment Q (Stone, IAEA, INDC(NDS)-0833, 2021). A site's number counts its element's sites in the structure's order.", "Spin–orbit coupling is left out, which can move the gradients at and beside Hf. In our tests it moved some heavy elements' by next to nothing, and Bi's in Bi₂Se₃ by over half.", "The gradient at Ni is less sure than the known error says. In our repeats of gradients over 0.3 × 10²¹ V/m² that passed our other checks, our DFT code's and VASP's sizes differed by over a quarter at 17 of 48 sites of Ni and 12 of 44 of Ir, against 4% of all others."], "caution": "Some of these results are doubtful; see the notes after them.", "values": {"sites": {"Sc1": {"Vzz_1e21_V_per_m2": 0.86, "asymmetry": 0.0, "Vzz_axis": "along c", "isotope": "45Sc", "quadrupole_coupling_size_MHz": 4.56, "highest_NQR_line_MHz": 0.976}, "Sc2": {"Vzz_1e21_V_per_m2": -0.49, "asymmetry": 0.0, "Vzz_axis": "along c", "isotope": "45Sc", "quadrupole_coupling_size_MHz": 2.62, "highest_NQR_line_MHz": 0.562}, "Hf": {"Vzz_1e21_V_per_m2": null}, "Ni": {"Vzz_1e21_V_per_m2": -0.15, "asymmetry": 0.42, "isotope": "61Ni", "quadrupole_coupling_size_MHz": 0.578, "highest_NQR_line_MHz": 0.297}}}, "structure": {"cell": {"a": 4.456, "c": 12.627}, "sites": [["Sc", "2a", 0, 0, 0], ["Sc", "4e", 0, 0, 0.2491], ["Hf", "2b", 0, 0, 0.5], ["Ni", "8g", 0, 0.5, 0.1204]], "relaxed_in": "r²SCAN", "starting_structure": "a calculated one from the Alexandria database"}, "ground_state": {"method": "r²SCAN", "program": "our DFT code", "energy_above_hull_meV_per_atom": 19, "magnetic_order": "none"}, "notes_on_the_results": {"notes": ["In 10²¹ V/m², Vzz comes out as −0.3 (asymmetry 0.00) at Hf. That isn't given as a value, since it changes much with the k-points.", "At Ni, a coarser mesh of k-points may change the gradient by up to a quarter, or by 0.04 × 10²¹ V/m² where it is small."]}, "run_times": {"this_property": ["Our DFT code, r²SCAN single point with electric field gradients (8 atoms, 3,200 k-points): 21 s on 16 vCPUs (Intel Xeon).", "Our DFT code, r²SCAN single point with electric field gradients (8 atoms, 1,600 k-points): 29 s on 4 vCPUs (AMD EPYC).", "Together these used 7.5 vCPU-minutes."]}}